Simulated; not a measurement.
{"formula": "Sr3LaTi2O8", "space_group": "P1", "property": "relaxed structure and formation energy", "method": {"name": "r²SCAN+U (U = 1.4 eV on Ti)", "program": "dft", "known_error": "On oxides and halides with a U in our tests, it missed measured formation enthalpies by 0.03 eV per atom and volumes by 1% on average. Its competing phases and elements may have used any of our builds. Put on one zero, their energies agreed within 0.13 meV per atom in nine of ten, but about one magnetic run in fifty ended in another state."}, "notes": ["A learned potential took the relaxation's first steps, and DFT finished it. No distortion of lower symmetry was looked for, except any that an order of spins or orbitals brings, so the crystal may be unstable against one.", "The hull is built from a list of measured and predicted phases of these elements, in the same method. Most of those were relaxed by a learned potential and then loosely by DFT, which in a few left the potential's cell as it was.", "The energies of the metals with a U, and of O₂, F₂ and Cl₂, each have a shift that is fitted to measured formation enthalpies.", "A label such as Sr1 counts that element's sites, in the structure's order.", "The formation energy is relative to fcc Sr (ferromagnetic in r²SCAN, unlike the real metal; the moments lower that metal by about 8 meV per Sr atom), double hcp La, Ti's fitted energy and O₂'s fitted energy.", "Its gap is called direct or indirect in the zone of the magnetic cell, which is twice as large as the crystal's primitive cell and folds its bands.", "In our tests on six oxides and oxyhalides of Ti or V with one d electron, the gap in r²SCAN with a U was 0.1 to 0.7 eV too narrow in three, but about 0.8 too wide in the three whose measured gaps are only 0.1 to 0.2 eV.", "r²SCAN+U can choose the wrong magnetic order, or give one to a crystal that really has none.", "A U can give moments to a compound with one d electron that really has none, as it does the metal SrVO₃, and VO₂, whose ions really pair.", "With a U, an order of the d orbitals can distort a crystal far more than it really does."], "caution": "Some of these results are doubtful; see the notes after them.", "structure": {"cell": {"a": 5.575, "b": 5.592, "c": 6.798, "alpha": 89.96, "beta": 66.18, "gamma": 89.89}, "sites": [["Sr", "1a", 0, 0, 0], ["Sr", "1a", 0.2104, 0.5016, 0.5741], ["Sr", "1a", 0.4942, 0.4907, 0.0041], ["La", "1a", 0.7033, 0.9796, 0.5695], ["Ti", "1a", 0.3537, 0.9958, 0.2869], ["Ti", "1a", 0.8576, 0.4946, 0.2794], ["O", "1a", 0.0172, 0.4753, 0.9701], ["O", "1a", 0.0814, 0.2447, 0.3126], ["O", "1a", 0.1011, 0.7434, 0.2826], ["O", "1a", 0.2032, 0.9764, 0.611], ["O", "1a", 0.5195, 0.0166, 0.9518], ["O", "1a", 0.6016, 0.2498, 0.3038], ["O", "1a", 0.6162, 0.7451, 0.2742], ["O", "1a", 0.6856, 0.5388, 0.6147]], "relaxed_in": "r²SCAN+U (U = 1.4 eV on Ti)", "before_relaxation": {"source": "a guess, made by putting other elements into another crystal's structure, and relaxing or resizing it with learned potentials", "space_group": "Amm2", "cell": {"a": 5.513, "b": 5.515, "c": 12.57}, "sites": [["Sr", "2a", 0, 0, 0], ["Sr", "2a", 0, 0, 0.2872], ["Sr", "2b", 0.5, 0, 0.4983], ["La", "2b", 0.5, 0, 0.7849], ["Ti", "2a", 0, 0, 0.6396], ["Ti", "2b", 0.5, 0, 0.1425], ["O", "2a", 0, 0, 0.4839], ["O", "2a", 0, 0, 0.8058], ["O", "2b", 0.5, 0, 0.3046], ["O", "2b", 0.5, 0, 0.9756], ["O", "8f", 0.2534, 0.2479, 0.6453]]}}, "values": {"formation_energy_eV_per_atom": -3.402, "energy_above_hull_meV_per_atom": 1, "band_gap_eV": 0.67, "gap_is_direct": false, "least_direct_gap_eV": 0.87, "density_g_per_cm3": 5.36, "volume_Å3_per_atom": 13.85, "magnetic_order": "antiferromagnetic", "kind_of_order_is_decided_in_this_method": true, "net_moment_μB_per_formula_unit": 0.0, "dimensions_of_bonding": 3, "is_polar": true, "nearest_neighbours_Å": {"Ti–O": 1.93, "La–O": 2.39, "Sr–O": 2.42}, "neighbours": {"Sr1, Sr2 and Sr3": "9 O at 2.42 to 2.96 Å", "La": "9 O at 2.39 to 3.14 Å", "Ti1": "6 O at 2.00 to 2.09 Å [TiO₆ octahedron]", "Ti2": "6 O at 1.93 to 2.10 Å [TiO₆ octahedron, angles 85 to 93°]", "O1": "1 Ti at 1.93 Å and 5 Sr at 2.47 to 2.94 Å", "O2, O3, O6 and O7": "2 Ti at 1.94 to 2.02 Å (169 to 179° apart), 1 La at 2.59 to 2.64 Å and 3 Sr at 2.60 to 2.77 Å", "O4": "1 Ti at 2.02 Å, 3 Sr (1 at 2.42, 1 at 2.67 and 1 at 2.95 Å) and 2 La at 2.69 and 2.91 Å", "O5": "1 Ti at 2.09 Å, 1 La at 2.39 Å and 4 Sr at 2.67 to 2.96 Å", "O8": "1 Ti at 2.10 Å, 3 Sr (1 at 2.44, 1 at 2.78 and 1 at 2.83 Å) and 2 La at 2.48 and 3.14 Å"}, "shortest_distances_of_other_pairs_Å": {"La–Ti": 3.24, "Sr–Ti": 3.27, "Sr–La": 3.54, "Sr–Sr": 3.55, "Ti–Ti": 3.94}, "lowest_mixture_of_other_formulas": [{"formula": "Sr2TiO4", "space_group": "I4/mmm", "share_of_atoms": 0.75, "formation_energy_eV_per_atom": -3.37, "structure_is_from": "the Materials Project"}, {"formula": "La2O3", "space_group": "P-3m1", "share_of_atoms": 0.119, "formation_energy_eV_per_atom": -3.771, "structure_is_from": "the Materials Project"}, {"formula": "LaTiO3", "space_group": "Pnma", "share_of_atoms": 0.119, "formation_energy_eV_per_atom": -3.576, "structure_is_from": "the Materials Project"}, {"formula": "Ti", "share_of_atoms": 0.012}], "energy_above_that_mixture_meV_per_atom": 1}, "notes_on_the_results": {"notes": ["The crystal's relaxation began in space group Amm2 with 14 atoms in the primitive cell, and didn't keep that symmetry.", "Through its 9 O, Sr1 shares faces with 4 Sr, 1 La and 4 Ti, edges with 2 Sr and 2 La, and corners with 8 Sr and 1 Ti. Through its 9 O, Sr2 shares faces with 1 Sr, 4 La and 4 Ti, edges with 4 Sr, and corners with 8 Sr and 1 Ti. Through its 9 O, Sr3 shares faces with 5 Sr and 4 Ti, edges with 2 Sr and 2 La, and corners with 4 Sr, 4 La and 1 Ti. Through its 9 O, La shares faces with 5 Sr and 4 Ti, edges with 4 Sr, and corners with 4 Sr, 4 La and 1 Ti. Through its 6 O, Ti1 shares faces with 6 Sr and 2 La, and corners with 1 Sr, 1 La and 4 Ti (Ti–O–Ti 169 to 179°). Through its 6 O, Ti2 shares faces with 6 Sr and 2 La, and corners with 2 Sr and 4 Ti (Ti–O–Ti 169 to 179°).", "Another structure of this formula, one built by analogy with a form of Sr₃LaMn₂O₈, in space group C2, lies 3 meV per atom above the crystal, which counts as a tie, and has nearly the same volume.", "The lowest calculated mixture of competing phases rests on the fitted energy of Ti, with which that metal's compounds are usually off by 0.1 eV for each of its atoms, and seldom by over 0.3. Alloys and other metal-rich compounds of Ti are left out in r²SCAN+U, and one of them might lower the mixture.", "Against the structure on which the magnetic orders were first compared, the lowest one's relaxation strains the crystal by up to 1.1%.", "Occupations of the d shells' natural orbitals, out of 1 for each spin, with U = 1.4 eV on Ti: Ti2, 0.29, 0.28, 0.25, 0.17 × 2 in both spins; Ti1, majority 0.84, 0.25, 0.22, 0.13 × 2 and minority 0.23, 0.22, 0.12 × 2, 0.11.", "The electrons with a U may settle in several states, and this is the lowest that a search found in this cell. The orbitals with a U have less symmetry than the starting structure, and the atoms were free to follow."]}, "run_times": {"relaxation_and_ground_state": ["The learned potential PET-MAD, first guess at the structure, which DFT may not use (14 atoms): 12 s on 4 vCPUs (Intel Xeon).", "r²SCAN+U single point, 4 runs (14 atoms, 48 k-points, spin-polarised): 12 to 38 s each on 4 vCPUs (AMD EPYC), summing to 1.9 min.", "r²SCAN+U single point, 19 runs: from 11 s (14 atoms, 120 k-points, light settings) to 73 s (28 atoms, 120 k-points, spin-polarised) on 16 vCPUs (AMD EPYC), summing to 9.7 min.", "r²SCAN+U search for the lowest filling of the orbitals, 3 runs (spin-polarised, light settings): from 49 s (28 atoms, 12 k-points) to 4.1 min (14 atoms, 3×3×3 k-mesh) on 4 vCPUs (AMD EPYC), summing to 5.9 min.", "r²SCAN+U relaxation, 7 runs: from 36 s (14 atoms, 120 k-points, 8 steps) to 2.5 min (28 atoms, 60 k-points, spin-polarised, 13 steps) on 16 vCPUs (AMD EPYC), summing to 9.6 min.", "r²SCAN+U single point with band energies, 3 runs (28 atoms, 120 k-points, spin-polarised): from 59 s (bands at 30 k-points) to 2.7 min (bands at 180 k-points) on 16 vCPUs (AMD EPYC), summing to 5.0 min.", "Together these used 7.0 vCPU-hours."]}}